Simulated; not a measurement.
{"formula": "Ca2PdSn2", "space_group": "P4/mbm", "property": "orbital make-up of the electronic states", "method": {"name": "r²SCAN, with Löwdin's projections of the states", "program": "our DFT code", "known_error": "In our tests on 61 crystals, our DFT code and VASP agreed within 0.05 eV on a centre and 1 point on a share nine times in ten, but another choice of orbitals often changes a share by 10 to 60% of itself, and typically moves a centre by 0.1 eV, or by 0.3 for an early metal's d and 0.7 for a metal's p."}, "notes": ["Our DFT code projects the states on free atoms' orbitals, made orthogonal by Löwdin's method, and our own script averages over energy, so counts and shares are approximate.", "A shell's centre is the mean energy of the middle 80% of its filled states, over all its element's atoms, and its marks are the means around their 10% and 90% points. Its count includes its share of the bonds, so a formally empty shell has one too.", "Energies are from the Fermi level, and states are counted down to −12 eV, or −17 for Sn 5s and Sn 5p. A shell may have gaps between its marks, so its centre is a mean and needn't be a level. Weight in a distant band can pull a mark far out, and the centre too.", "Densities of states are of both spins, and are converged to about 5%, except beside narrow peaks and in dips. Those at the Fermi level are averaged over about 0.1 eV, so beside a steep edge they take in its tail.", "The rest of the states lies in shells that aren't named, such as most elements' outer s, or in no orbital, as between the atoms. Most metals' empty p shells aren't projected on, so their neighbours' counts and shares take in part of that weight.", "The empty d shell of Ca is projected on for the shares, and not for the counts.", "The d shell of Ca is wide enough to take in part of the neighbours' states, so its weight at the Fermi level can be too high.", "These states are calculated without spin–orbit coupling, which would split Sn 5p."], "caution": "The crystal's structure or ground state is in some doubt; see the notes after the results.", "structure": {"cell": {"a": 7.204, "c": 4.912}, "sites": [["Ca", "4g", 0.1659, 0.6659, 0], ["Pd", "2b", 0, 0, 0.5], ["Sn", "4h", 0.3549, 0.8549, 0.5]], "relaxed_in": "r²SCAN", "starting_structure": "a calculated one from the Alexandria database"}, "values": {"filled_shells": {"Pd 4d": {"electrons_per_atom": 9.4, "centre_eV": -2.93, "lower_mark_eV": -3.9, "upper_mark_eV": -1.9}, "Sn 5s": {"electrons_per_atom": 1.6, "centre_eV": -7.4, "lower_mark_eV": -9.0, "upper_mark_eV": -3.8}, "Sn 5p": {"electrons_per_atom": 3.5, "centre_eV": -2.19, "lower_mark_eV": -4.7, "upper_mark_eV": -0.7}}, "states_at_the_fermi_level_per_eV_per_atom": 0.24, "mean_states_per_eV_per_atom_in_ranges_from_the_fermi_level": {"−1.5 to 0 eV": 0.52, "−0.3 to 0 eV": 0.26, "0 to 0.3 eV": 0.23, "0 to 1.5 eV": 0.46}, "shares_at_the_fermi_level_percent": {"Sn 5p": 40, "Ca 3d": 33, "Pd 4d": 16, "Sn 5s": 6, "the rest": 5}, "states_at_the_fermi_level_per_eV_per_atom_of_its_element": {"Ca 3d": 0.2, "Pd 4d": 0.2, "Sn 5s": 0.033, "Sn 5p": 0.24}}, "ground_state": {"method": "r²SCAN", "program": "our DFT code", "energy_above_hull_meV_per_atom": 89, "magnetic_order": "none"}, "notes_on_the_results": {"notes": ["Within 1.5 eV of the Fermi level the density of states, per eV and atom and averaged over about 0.1 eV, is highest (0.82) at −0.90 eV. Within 1.5 eV of the Fermi level it is lowest (0.22) at +0.10 eV.", "The remaining notes are on the crystal's structure and ground state.", "Another structure of this formula, one from OQMD in space group C2/m, lies 83 meV per atom below the crystal."]}, "run_times": {"this_property": ["Our DFT code, r²SCAN single point with density of states, 2 runs (10 atoms, 175 k-points, 1,134-point k-mesh for the density of states): 25 to 27 s each on 16 vCPUs (Intel Xeon).", "Of these, the runs added for the analysis of the shells (methods run: r²SCAN) used 7.2 vCPU-minutes.", "Of these, the runs added for the analysis of the Fermi level (methods run: r²SCAN) used 6.7 vCPU-minutes.", "A calculation may also rest on runs that weren't added for it."]}}